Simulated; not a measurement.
{"title": "Br₂ breaking the Ge–Ge chain bond of (*Ge)(*GeH)₂GeBr, on Ge(110), with one H on each top Ge atom", "sort": "cleavage of a chain bond", "process": "chemical etching, by neutral molecules or atoms in a vacuum, with no ions, light or solvent", "equation": "(*Ge)(*GeH)₂GeBr + Br₂(g) → (*Ge)(*GeH)GeBr₂ + *GeHBr", "notation": "A star marks an atom that is bound to the rest of the solid, a dot a dangling bond, and (g) one molecule or atom in the gas.", "surface": "Ge(110), with one H on each top Ge atom. On the reacting Ge atom, Br took the place of H.", "molecules": ["Br₂, bromine"], "series": [{"series": "A molecule breaks one of a surface atom's bonds (the proton's relay: none; the surface: Ge(110), with one H on each top Ge atom; the site: 1; the bond: to *GeH (a chain bond); the atom's end groups: Br; the atom's bonds to the solid: 3)", "what_changes": "the etchant", "here": "Br₂"}, {"series": "A molecule breaks one of a surface atom's bonds (the etchant: Br₂; the proton's relay: none; the surface: Ge(110), with one H on each top Ge atom; the site: 1; the atom's end groups: Br; the atom's bonds to the solid: 3; the kind of bond: one to the solid)", "what_changes": "the bond", "here": "to *GeH (a chain bond)"}, {"series": "A molecule breaks one of a surface atom's bonds (the etchant: Br₂; the proton's relay: none; the surface: Ge(110), with one H on each top Ge atom; the site: 1; the bond: to *GeH (a chain bond); the atom's bonds to the solid: 3)", "what_changes": "the atom's end groups", "here": "Br"}, {"series": "A molecule breaks one of a surface atom's bonds (the etchant: Br₂; the proton's relay: none; the atom's end groups: Br; the atom's bonds to the solid: 3; the kind of bond: one to the solid)", "what_changes": "the surface and its site, and where an atom has unlike bonds the one that breaks", "here": "Ge(110), with one H on each top Ge atom; site 1; (*Ge)(*GeH)₂GeBr; bond to *GeH (a chain bond)"}, {"series": "A molecule breaks one of a surface atom's bonds (the etchant: Br₂; the proton's relay: none; the surface: Ge(110), with one H on each top Ge atom; the site: 1; the atom's end groups at first: Br; the kind of bond: one to the solid; the earlier steps' gas: HBr)", "what_changes": "the number of earlier steps on that atom, and where an atom has unlike bonds the one that breaks", "here": "0, (*Ge)(*GeH)₂GeBr, bond to *GeH (a chain bond)"}, {"series": "A molecule breaks one of a surface atom's bonds (the etchant: X₂; the proton's relay: none; the surface: Ge(110), with one H on each top Ge atom; the site: 1; the bond: to *GeH (a chain bond); the atom's end groups: X; the atom's bonds to the solid: 3)", "what_changes": "the halogen X", "here": "Br"}], "method": {"slab": "The slab was cut from the bulk crystal, with 5 atomic layers and an H-capped back. The lowest layer and its H are held. For this record DFT relaxed all but the 24 held atoms of the slab's 84 (Ge₆₀H₂₃Br), in a periodic cell of 12.00 by 11.31 Å at 90° (1.36 nm²) that is 25 Å high.", "dft": "Plane-wave PAW DFT, with a cutoff of 510 eV (around which the plane waves fade out), a 2×2 mesh of k-points shifted from Γ by 0.5 and 0.5 of a step, Gaussian smearing of 0.01 eV and a dipole correction. Each gas is one molecule in a box, at the same cutoff. Structures were converged on r²SCAN+rVV10's own forces, to 0.03 eV/Å unless a doubt says otherwise, by our optimiser, in which a learned potential only chooses the next point. Each energy is then a single point with a search for lower electronic states, magnetic ones included. The values in HSE06-D3(BJ), rev-vdW-DF2 and RPBE are such single points on r²SCAN+rVV10's structures, and not those methods' own minima or saddles. RPBE has no dispersion term, so can put a state that dispersion binds, as it does a large adsorbed molecule, far too high.", "search": "Paths were searched with the potential PET-MAD (PET-MAD-S 1.6, learned from r²SCAN without spin), with D3(BJ) added. From 2 choices of reacting atoms it relaxed 80 poses with the bonds half made, tried to climb from 2 of them to saddles, and drove the bonds from 26 other starts, and found 0 paths. A path, or another reaction altogether, may exist. Beside those counts, a second search from 22 new starts, with another learned potential, offered DFT no further path. Paths that begin after some other reaction were refused. Products with no other broken bond were also sought from every side of the bond. A further try sought open lines along which to lead the etchant to the bond, but none looked promising in PET-MAD, so DFT followed none.", "zero_point_terms": "They are harmonic, from the vibrations of 12 atoms at and around the reacting bonds, with all the others held.", "warnings": "The optimiser's points go through the program's interface for dynamics, which can warn of a trajectory's energy whenever the search jumps to an unrelated structure. A real change of electronic state at a given structure shows against its single point, and is then listed as a doubt."}, "known_errors": ["Where 17 saddles from the same search were set against experiments, mostly for small molecules on silicon and metals, r²SCAN+rVV10's energy from the gas was off by 0.38 eV on average (70% of their mean size), and too low in 16. Against seven measured activation energies of eliminations from silanes, halodisilanes and germanes in the gas, r²SCAN+rVV10 with zero-point terms was off by 0.18 eV on average (8%), and missed our mark on the changes between like reactions (0.28 eV off, or about 100% of their mean size). On those molecules ωB97M-V (7%) and CCSD(T) (5%) met our marks. The highest step of one atom's removal didn't predict the measured activation energies of eight whole etches of Si and SiO₂, and missed our mark. Three of those, all by halogens or their atoms, had a stage for which no path to a stable product was found, and the other five were off by 0.8 eV on average (about 80%).", "In a random 44 steps with a whole barrier, a harder search from another seed moved that by a mean 0.04 eV (3%), and lowered no highest saddle by over 0.05 eV, but in two it found only a barrier 0.3 or 0.5 eV (5 or 48%) higher. Of eight with a partial or stray path, it lowered one by 1.05 eV (75% of those barriers' mean). Of 11 with no barrier, it gave a saddle in one. ", "Energies are electronic ones, extrapolated to no smearing, with no zero-point, thermal or entropy terms and no spin–orbit coupling. They hold for this slab and coverage, and the slab's size wasn't varied for this case."], "doubts": ["In this step both of the molecule's halves form new bonds. A step in which one atom is taken and the rest escapes as a radical wasn't searched, and may be easier.", "Some of these results are doubtful; see the notes after them."], "reacting_bonds": {"mechanism_searched": "The reacting Ge atom gains Br, and the Ge atom from which it parts gains Br.", "where_the_product's_search_began": "directly", "bonds_to_form": ["Ge49–Br85", "Ge55–Br86"], "bonds_to_break": ["Br85–Br86", "Ge49–Ge55"]}, "outcome": "No path for this step was found, so the barrier is unknown. The search ended thus: “The search with the potential found no path.” The product is the lowest that a separate search with the potential found, relaxed by DFT. That was the first search's, and a lower one was then found. But a freer search for the etchant's first reaction there, which has a record of its own, did find a path on which this bond parts.", "values": [{"quantity": "barrier", "definition": "No path was found.", "eV": null}, {"quantity": "reaction energy, with further reactions", "definition": "The energy of the surface after the step less that of the reactants apart. It's negative where the step releases energy. It isn't that of the equation as written, since other bonds have changed too (in the surface after the step, Ge45–Ge49 parted).", "eV": {"r²SCAN+rVV10": 0.03, "HSE06-D3(BJ)": 0.08, "rev-vdW-DF2": -0.14, "RPBE": 0.44}, "agreement": "The slab's 3 methods with dispersion disagree on the sign, and span 0.22 eV.", "zero_point_term_to_add_eV": {"r²SCAN+rVV10": 0.01}}, {"quantity": "reaction energy to the lowest product found", "definition": "The same equation's energy, to the lowest product found, which was built from another form of it by exchanging the places of unlike groups on one or two atoms, and relaxed by DFT. No path to that product was calculated. This case's series take this value. Its route or site: directly. In it Ge49 is bonded to Br84, Br85, Ge55 and Ge45; Ge57 is bonded to H80, Br86, Ge40 and Ge51; Br85 is bonded to Ge49; Br86 is bonded to Ge57.", "eV": {"r²SCAN+rVV10": -0.75, "HSE06-D3(BJ)": -0.83, "rev-vdW-DF2": -0.6, "RPBE": 0.3}, "agreement": "The slab's 3 methods with dispersion agree on the sign, and span 0.23 eV, or 31% of r²SCAN+rVV10's value. RPBE, without dispersion, has the opposite sign to r²SCAN+rVV10."}], "states": {"about": "All of these are r²SCAN+rVV10's, unless a key names another method. An atom's number is its place in the cell, and a bonded neighbour is any atom within about 1.3 times the sum of the covalent radii, which at a saddle can be a mere contact. Energies count from the surface before the step, with any arriving gas far away. Stiff vibrations are the harmonic ones above 1300 cm⁻¹, of the atoms around the reacting bonds alone. Bader's charges are left out where their basins were doubtful, and on a slab with covalent bonds between like atoms, where their signs can mislead. Löwdin's are on another scale, and are too positive by the electrons that their orbitals miss, as their mean shows. A slab's gap and edges are those of the whole thin slab at its k-points, surface states and underside included, so they aren't the material's own. Those points omit Γ, so they can overstate even the slab's gap, and serve only to compare states. Where a molecule has no bound empty level, its LUMO is a state of its box. The dipole is the whole cell's, and is positive where its positive end is on top.", "in_order": [{"state": "the surface before the step", "is": "a minimum", "lengths_Å": {"Ge49–Ge55": 2.43}, "stiff_vibrations_per_cm": [2051, 2052, 2055], "bonded_neighbours_Å": {"Ge49": "Br84 2.36, Ge57 2.43, Ge55 2.43, Ge45 2.44", "Ge55": "H78 1.54, Ge53 2.43, Ge49 2.43, Ge38 2.44"}, "loewdin_charges_e": {"Ge49": 0.24, "Ge55": 0.09, "mean of all atoms": 0.03}, "gap_eV": {"r²SCAN+rVV10": 2.11, "HSE06-D3(BJ)": 2.47}, "band_edges_from_the_vacuum_eV": {"r²SCAN+rVV10": {"highest_filled": -5.2, "lowest_empty": -3.09}, "HSE06-D3(BJ)": {"highest_filled": -5.37, "lowest_empty": -2.9}}, "dipole_e_Å": -0.17}, {"state": "the arriving gas", "is": "a molecule of Br₂", "lengths_Å": {"Br85–Br86": 2.29}, "bonded_neighbours_Å": {"Br85": "Br86 2.29", "Br86": "Br85 2.29"}, "loewdin_charges_e": {"Br85": 0.03, "Br86": 0.03, "mean of all atoms": 0.03}, "homo_lumo_gap_eV": {"r²SCAN+rVV10": 2.65, "HSE06-D3(BJ)": 3.71}}, {"state": "the surface after the step", "is": "a minimum", "energy_eV": 0.03, "lengths_Å": {"Ge49–Br85": 2.33, "Ge55–Br86": 2.54, "Br85–Br86": 3.63, "Ge49–Ge55": 4.05}, "stiff_vibrations_per_cm": [2015, 2046, 2069], "bonded_neighbours_Å": {"Ge49": "Br84 2.31, Br85 2.33, Br86 2.47, Ge57 2.47", "Ge55": "H78 1.54, Ge53 2.42, Ge38 2.44, Br86 2.54", "Br85": "Ge49 2.33", "Br86": "Ge49 2.47, Ge55 2.54"}, "loewdin_charges_e": {"Ge49": 0.56, "Ge55": 0.25, "Br85": -0.18, "Br86": -0.01, "mean of all atoms": 0.03}, "gap_eV": {"r²SCAN+rVV10": 1.2, "HSE06-D3(BJ)": 1.58}, "band_edges_from_the_vacuum_eV": {"r²SCAN+rVV10": {"highest_filled": -5.03, "lowest_empty": -3.84}, "HSE06-D3(BJ)": {"highest_filled": -5.19, "lowest_empty": -3.6}}, "dipole_e_Å": -0.05, "other_bonds_since_the_reactants": "Ge49–Br86 formed, and Ge45–Ge49 parted"}]}, "structures": {"about": "Positions in Å of the reacting groups and the atoms that hold them, with the vacuum along +z. The minima and saddles are r²SCAN+rVV10's. The slab is periodic in its plane, so two bonded atoms may be printed a cell apart.", "the surface before the step": "Ge38 4.00 4.26 13.20; Ge45 6.00 -0.02 13.22; Ge49 6.00 1.50 15.13; Ge53 2.00 1.43 15.20; Ge55 3.97 2.84 15.19; Ge57 8.03 2.84 15.18; H78 4.00 3.72 16.45; Br84 6.00 0.23 17.12", "the surface after the step": "Ge38 4.03 4.32 13.13; Ge45 6.02 0.32 13.58; Ge49 6.87 2.07 16.96; Ge53 1.96 1.29 15.18; Ge55 3.40 3.24 15.22; Ge57 8.33 3.03 15.22; H78 2.53 4.29 15.95; Br84 5.98 -0.04 17.23; Br85 7.92 2.51 18.98; Br86 4.84 3.44 17.30"}, "notes_on_the_results": {"doubts": ["By the surface after the step, Ge45–Ge49 parted too. The equation doesn't show that, and the energies include it.", "In the surface after the step Br86 bridges Ge49 and Ge55, which the equation doesn't show."]}, "run_times": ["r²SCAN+rVV10 relaxation, with the learned potential PET-MAD choosing the steps, 10 runs (84 to 86 atoms): 60 to 187 s each on 16 vCPUs (AMD EPYC, AMD EPYC 9755, Intel Xeon).", "r²SCAN+rVV10 single point, with a search for lower electronic states, 13 runs (84 to 86 atoms): 129 to 537 s each on 16 vCPUs (AMD EPYC, AMD EPYC 9755, Intel Xeon, Intel Xeon 6975P-C).", "search for the step's paths with the learned potential PET-MAD and D3(BJ), 2 runs (86 atoms): 1,886 to 3,871 s each on 16 vCPUs (AMD EPYC).", "starts for a second search with the learned potential PET-MAD and D3(BJ), 2 runs (86 atoms): 220 to 278 s each on 8 vCPUs (AMD EPYC).", "searches for saddles and their ends with a learned potential, and not DFT, 2 runs (86 atoms): 44 to 167 s each on one shared H100.", "search for the lowest product with the learned potential PET-MAD and D3(BJ) (86 atoms): 194 s on 16 vCPUs (Intel Xeon).", "r²SCAN+rVV10 relaxation of a molecule in the DFT code, with the learned potential PET-MAD choosing the steps (2 atoms): 9 s on 8 vCPUs (AMD EPYC).", "r²SCAN+rVV10 single point of a molecule in the DFT code, with a search for lower electronic states (2 atoms): 12 s on 8 vCPUs (AMD EPYC).", "rev-vdW-DF2 single point of a molecule in the DFT code, with a search for lower electronic states (2 atoms): 9 s on 8 vCPUs (AMD EPYC).", "RPBE single point of a molecule in the DFT code, with a search for lower electronic states (2 atoms): 5 s on 8 vCPUs (AMD EPYC).", "HSE06-D3(BJ) single point of a molecule in the DFT code, with a search for lower electronic states (2 atoms): 8 s on 8 vCPUs (AMD EPYC).", "rev-vdW-DF2 single point, with a search for lower electronic states, 4 runs (84 to 86 atoms): 90 to 244 s each on 16 vCPUs (AMD EPYC, AMD EPYC 9755, Intel Xeon).", "RPBE single point, with a search for lower electronic states, 4 runs (84 to 86 atoms): 77 to 202 s each on 16 vCPUs (AMD EPYC 9755, Intel Xeon).", "HSE06-D3(BJ) single point, with a search for lower electronic states, 4 runs (84 to 86 atoms): 21 to 28 s each on one H100.", "r²SCAN+rVV10 force constants by finite differences in the DFT code, 6 runs (84 to 86 atoms): 800 to 1,210 s each on 16 vCPUs (AMD EPYC, Intel Xeon, Intel Xeon 6975P-C).", "r²SCAN+rVV10 force constants by finite differences in the DFT code (2 atoms): 21 s on 8 vCPUs (AMD EPYC).", "single points on a second search's paths with the learned potential PET-MAD and D3(BJ) (86 atoms): 51 s on 4 vCPUs (Intel Xeon).", "r²SCAN+rVV10 search for saddles and their ends in the DFT code, with the learned potential PET-MAD choosing the steps (86 atoms): 2,685 s on 16 vCPUs (Intel Xeon).", "rev-vdW-DF2 single points on 3 structures in the DFT code, with a search for lower electronic states (86 atoms): 351 s on 16 vCPUs (AMD EPYC).", "RPBE single points on 3 structures in the DFT code, with a search for lower electronic states (86 atoms): 262 s on 16 vCPUs (AMD EPYC).", "HSE06-D3(BJ) single points on 3 structures in the DFT code, with a search for lower electronic states (86 atoms): 93 s on one H100.", "single points of a molecule or a capped cluster in HSE06-D3(BJ), ωB97M-V, r²SCAN+rVV10, in a triple-zeta basis, in the DFT code, 5 runs (2 to 22 atoms): 4 to 86 s each on 8 vCPUs (AMD EPYC, Intel Xeon).", "search for open lines to the bond with the learned potential PET-MAD and D3(BJ) (86 atoms): 539 s on 16 vCPUs (AMD EPYC).", "search for an intact product with the learned potential PET-MAD and D3(BJ) (86 atoms): 502 s on 16 vCPUs (AMD EPYC).", "ωB97M-V single point, with a search for lower electronic states (86 atoms): 58 s on one H100."]}